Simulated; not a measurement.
{"formula": "ScNbO4", "space_group": "I4_1/a", "property": "dielectric response", "method": {"name": "r²SCAN perturbation theory, at 0 K", "program": "dft"}, "notes": ["The indices and the reflectance, at normal incidence, hold well below the gap and above the vibrations, and the polarisability is by Clausius and Mossotti's relation. A single permittivity is a mean over directions, and the single index and the reflectance follow from the mean electronic permittivity. The principal indices are listed lowest first, and the birefringence is their spread.", "Tensors have x along a and y in the plane of a and b, and a Born tensor is that of the atom at its site's listed position, with a row for each direction of the field.", "The listed frequencies are harmonic, at Γ and transverse, with each degenerate set given once. Stability away from Γ wasn't calculated.", "The remaining notes are on the crystal's structure and ground state.", "In a wide-gap oxide of Ti, V, Nb, Ta, Mo or W, the gap in r²SCAN is typically 0 to 15% below the measured edge of absorption, by our tests."], "caution": "Some of these results are doubtful; see the notes after them.", "values": {"static_permittivity": 32.7, "electronic_permittivity": 5.17, "ionic_permittivity": 27.5, "refractive_index": 2.27, "principal_refractive_indices": [2.187, 2.316, 2.316], "birefringence": 0.13, "reflectance_below_the_gap": 0.151, "electronic_polarisability_Å3_per_formula_unit": 9.1, "static_permittivity_tensor": [[40.3, 0, 0], [0, 40.3, 0], [0, 0, 17.5]], "electronic_permittivity_tensor": [[5.36, 0, 0], [0, 5.36, 0], [0, 0, 4.78]], "born_charges_e": [{"site": "Sc", "mean": 4.37, "tensor": [[4.64, 0.26, 0], [-0.26, 4.64, 0], [0, 0, 3.82]]}, {"site": "Nb", "mean": 5.87, "tensor": [[6.13, -0.32, 0], [0.32, 6.13, 0], [0, 0, 5.34]]}, {"site": "O", "mean": -2.56, "tensor": [[-2.56, -0.97, 0.54], [-1.0, -2.82, 0.57], [0.41, 0.67, -2.29]]}], "infrared_active_frequencies_cm-1": [114, 117, 255, 258, 363, 449, 610, 629], "permittivity_that_each_adds": [15.2, 0.21, 2.65, 3.34, 2.82, 0.98, 1.95, 0.38], "other_optical_frequencies_cm-1": [114, 162, 196, 250, 253, 261, 323, 326, 404, 441, 499, 570, 707, 728, 789, 792], "highest_polar_longitudinal_frequency_cm-1": 831}, "structure": {"origin_choice": 2, "cell": {"a": 4.997, "c": 10.503}, "sites": [["Sc", "4a", 0, 0.25, 0.125], ["Nb", "4b", 0, 0.25, 0.625], ["O", "16f", 0.2002, 0.0056, 0.2838]], "relaxed_in": "r²SCAN", "starting_structure": "a guess, made by putting other elements into another crystal's structure, and relaxing or resizing it with learned potentials"}, "ground_state": {"method": "r²SCAN", "program": "dft", "energy_above_hull_meV_per_atom": 30, "magnetic_order": "none"}, "notes_on_the_results": {"notes": ["The k-mesh may be coarse for the vibrations. It wasn't refined further, since a small error in their forces would change the static permittivity by under 4%.", "Of the 27.5 that the ions add to the mean permittivity, 15.2 comes from the vibration at 114 cm⁻¹ (kinetic energy 86% O and 13% Nb), 3.34 from that at 258 cm⁻¹ (67% Sc, 17% Nb and 16% O) and 2.82 from that at 363 cm⁻¹ (90% O). The polar vibrations' mean frequency, weighted by what each adds and taken over inverse squares, is 145 cm⁻¹.", "The lowest optical vibration's kinetic energy is 86% O and 13% Nb, and the highest one's 100% O.", "The structure's symmetry forbids piezoelectricity.", "The remaining notes are on the crystal's structure and ground state.", "The crystal lies 30 meV per atom above another structure of this formula, one from the Materials Project in space group P2/c."], "on_the_method": {"known_error": "In our tests against measurements, in r²SCAN, electronic permittivities over 5, in transition metals' compounds, were typically 16% too high (12 crystals), and static ones from 20 to 40 were 16% off (20, mostly measured at room temperature)."}}, "run_times": {"this_property": ["r²SCAN DFPT Γ-point phonons, permittivity and Born charges with their ground state (12 atoms, 75 k-points, further k-points of its own for the field's response): 22 s on 16 vCPUs (AMD EPYC)."]}}